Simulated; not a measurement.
{"formula": "C22H24N2O6", "space_group": "P-1", "property": "relaxed structure and formation energy", "method": {"name": "r²SCAN+rVV10", "program": "dft", "known_error": "On molecular and organic crystals with hydrogen in our tests, none with a Hubbard U, it put 14 formation energies 0.1 eV per atom below their measured enthalpies, and made volumes 5% too small, on average. Its competing phases and elements may have used any of our builds. Put on one zero, their energies agreed within 0.13 meV per atom in nine of ten, but about one magnetic run in fifty ended in another state."}, "notes": ["A learned potential took the relaxation's first steps, and DFT finished it. No distortion of lower symmetry was looked for, except any that an order of spins or orbitals brings, so the crystal may be unstable against one.", "The hull is built from a list of measured and predicted phases of these elements, in the same method. Most of those were relaxed by a learned potential and then loosely by DFT, which in a few left the potential's cell as it was.", "The formation energy leaves out zero-point energy, which matters with so much hydrogen.", "The cohesive energy is relative to free atoms, and not to free molecules.", "An organic compound can lie far above the hull and still keep, since its bonds change only over high barriers.", "The groups are judged by their atoms' distances, and leave out bonds to metals.", "A label such as C1 counts that element's sites, in the structure's order.", "The formation energy is relative to graphite, H₂ molecules, O₂ molecules and N₂ molecules.", "Our list of phases has no other structure of this formula, so none was compared."], "caution": "Some of these results are doubtful; see the notes after them.", "structure": {"cell": {"a": 4.972, "b": 5.245, "c": 17.229, "alpha": 93.62, "beta": 89.08, "gamma": 102.09}, "sites": [["C", "2i", 0.0255, 0.3153, 0.2693], ["C", "2i", 0.0837, 0.8329, 0.9436], ["C", "2i", 0.0952, 1.0062, 0.0725], ["C", "2i", 0.1051, 0.9156, 0.683], ["C", "2i", 0.1133, 0.8282, 0.597], ["C", "2i", 0.1268, 0.6836, 0.87], ["C", "2i", 0.1695, 0.0479, 0.1548], ["C", "2i", 0.1718, 0.3021, 0.4334], ["C", "2i", 0.1865, 0.8333, 0.0186], ["C", "2i", 0.2971, 0.5325, 0.3854], ["C", "2i", 0.3114, 0.4459, 0.2994], ["H", "2i", 0.0183, 0.9345, 0.3088], ["H", "2i", 0.1056, 0.5404, 0.7277], ["H", "2i", 0.1605, 0.3661, 0.4947], ["H", "2i", 0.2032, 0.9943, 0.563], ["H", "2i", 0.1714, 0.6815, 0.3928], ["H", "2i", 0.249, 0.6886, 0.5892], ["H", "2i", 0.3112, 0.0012, 0.7052], ["H", "2i", 0.3047, 0.1591, 0.4298], ["H", "2i", 0.3976, 0.6096, 0.2645], ["H", "2i", 0.4123, 0.7132, 0.0905], ["H", "2i", 0.4442, 0.3044, 0.2922], ["H", "2i", 0.5027, 0.6261, 0.4065], ["O", "2i", 0.2649, 0.52, 0.8576], ["O", "2i", 0.3258, 0.9395, 0.1883], ["O", "2i", 0.3568, 0.6803, 0.036], ["N", "2i", 0.0307, 0.2325, 0.1868]], "relaxed_in": "r²SCAN+rVV10", "before_relaxation": {"source": "a measured one from the Crystallography Open Database", "space_group": "P-1", "cell": {"a": 5.122, "b": 5.259, "c": 17.639, "alpha": 95.29, "beta": 92.36, "gamma": 101.22}, "sites": [["C", "2i", 0.0187, 0.3003, 0.2685], ["C", "2i", 0.0849, 0.8406, 0.9437], ["C", "2i", 0.0932, 0.9999, 0.0724], ["C", "2i", 0.0979, 0.931, 0.6883], ["C", "2i", 0.1025, 0.842, 0.6035], ["C", "2i", 0.1325, 0.6973, 0.87], ["C", "2i", 0.1633, 0.036, 0.155], ["C", "2i", 0.1726, 0.2943, 0.4306], ["C", "2i", 0.1855, 0.835, 0.0181], ["C", "2i", 0.2852, 0.5229, 0.3865], ["C", "2i", 0.2948, 0.4372, 0.3017], ["H", "2i", 0.0115, 0.9335, 0.3051], ["H", "2i", 0.1014, 0.5711, 0.726], ["H", "2i", 0.16, 0.3578, 0.4846], ["H", "2i", 0.1681, 0.9952, 0.5759], ["H", "2i", 0.1731, 0.6561, 0.3928], ["H", "2i", 0.2279, 0.7214, 0.5968], ["H", "2i", 0.2813, 0.008, 0.7093], ["H", "2i", 0.2941, 0.1689, 0.4288], ["H", "2i", 0.3592, 0.5913, 0.2744], ["H", "2i", 0.404, 0.706, 0.0822], ["H", "2i", 0.4209, 0.3173, 0.2949], ["H", "2i", 0.4675, 0.6034, 0.4079], ["O", "2i", 0.2725, 0.5391, 0.8586], ["O", "2i", 0.3146, 0.9281, 0.1893], ["O", "2i", 0.3563, 0.6806, 0.035], ["N", "2i", 0.0218, 0.2161, 0.1861]]}}, "values": {"formation_energy_eV_per_atom": -0.301, "energy_above_hull_meV_per_atom": 147, "cohesive_energy_eV_per_atom": 4.97, "band_gap_eV": 1.53, "gap_is_direct": false, "least_direct_gap_eV": 1.89, "density_g_per_cm3": 1.56, "volume_Å3_per_atom": 8.12, "magnetic_order": "none", "covalent_groups_of_non_metals_per_formula_unit": {"C22H24N2O6": 1}, "dimensions_of_bonding": 0, "is_polar": false, "nearest_neighbours_Å": {"H–O": 0.98, "C–H": 1.09, "C–O": 1.21, "C–N": 1.38, "C–C": 1.39}, "neighbours": {"C1": "1 H at 1.10 Å, 1 N at 1.46 Å and 2 C at 1.53 Å", "C2 and C3": "3 C at 1.39 to 1.48 Å", "C4, C5, C8, C10 and C11": "2 H at 1.09 to 1.10 Å (106 to 108° apart) and 2 C at 1.52 to 1.53 Å (C–C–C 110 to 112°)", "C6 and C7": "1 O at 1.21 to 1.22 Å, 1 N at 1.38 to 1.41 Å and 1 C at 1.46 to 1.48 Å", "C9": "1 O at 1.33 Å and 2 C at 1.39 and 1.40 Å", "H1, H2, H3, H4, H5, H6, H7, H8, H9, H11 and H12": "1 C at 1.09 to 1.10 Å", "H10": "1 O at 0.98 Å, facing 1 O at 2.09 Å (O–H···O 138°)", "O1 and O2": "1 C at 1.21 to 1.22 Å", "O3": "1 H at 0.98 Å and 1 C at 1.33 Å", "N": "3 C (1 at 1.38, 1 at 1.41 and 1 at 1.46 Å)"}, "lowest_mixture_of_other_formulas": [{"formula": "C", "share_of_atoms": 0.38}, {"formula": "NH3·H2O", "space_group": "Pbca", "share_of_atoms": 0.259, "formation_energy_eV_per_atom": -0.675}, {"formula": "H2O", "space_group": "R-3", "share_of_atoms": 0.222, "formation_energy_eV_per_atom": -1.067, "structure_is_from": "the Materials Project"}, {"formula": "CH4", "space_group": "I-43m", "share_of_atoms": 0.139, "formation_energy_eV_per_atom": -0.258, "structure_is_from": "the Materials Project"}], "energy_above_that_mixture_meV_per_atom": 147}, "measured": ["Measured at 173 K: a = 5.122 Å, b = 5.259 Å, c = 17.639 Å, α = 95.29°, β = 92.36° and γ = 101.22° (Kanosue et al., Macromolecules, 2015; COD 1518833). The relaxed volume is 5.3% smaller. In the measured cell, the relaxed fractional coordinates put every atom but H within 0.15 Å of its measured place, and every H within 0.30 Å. A measured place of H is often rough, above all where it was found with X-rays, which hardly see H and put it too near the atom that it is bonded to."], "notes_on_the_results": {"notes": ["Its volume ends 5% smaller than in the measured structure from which it began. The calculation leaves out thermal and zero-point expansion.", "The strongest bonds, judged by their lengths, form separate C₂₂H₂₄O₆N₂ groups, and the shortest contact between those is H–H at 2.21 Å. Between atoms other than H it is O–O at 2.81 Å.", "No moments survive from a start with parallel spins.", "The band gap is indirect, from Γ to the zone-boundary point k = (0.5, −0.5, 0.5). The least direct gap lies at Γ. Here k is in the reciprocal axes of the conventional cell.", "In our tests on crystals of molecules, so narrow a gap in r²SCAN+rVV10 was typically 25 to 40% narrower than HSE06's, which may itself be too narrow."]}, "run_times": {"relaxation_and_ground_state": ["The learned potential PET-MAD, first guess at the structure, which DFT may not use (54 atoms): 39 s on 4 vCPUs (AMD EPYC).", "r²SCAN+rVV10 single point (54 atoms, 24 k-points, spin-polarised): 16 s on 16 vCPUs (AMD EPYC).", "r²SCAN+rVV10 relaxation, 3 runs (54 atoms): from 11 s (24 k-points, 2 steps) to 24 s (24 k-points, 12 steps) on 16 vCPUs, summing to 53 s.", "r²SCAN+rVV10 single point with band energies, 2 runs (54 atoms, 24 k-points): 14 s (bands at 91 k-points) and 15 s (bands at 29 k-points) on 16 vCPUs.", "Together these used 29 vCPU-minutes."]}}